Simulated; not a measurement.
{"formula": "MnI2", "space_group": "P-3m1", "property": "relaxed structure and ground state", "method": {"name": "PBE", "program": "VASP 6.6.1", "in_general": "The crystal is relaxed with density functional theory in VASP, a plane-wave PAW code, using PBE, a GGA functional, with spin. DFT starts from a learned potential's guess (PET-MAD or PET-OMat) where that lies near the starting structure, and from the starting structure too where the guess goes far. A few collinear magnetic orders are tried wherever a moment survives, and the relaxation keeps the starting symmetry unless such an order lowers it. All this is at 0 K, for perfectly ordered crystals, without zero-point energy, spin–orbit coupling, a Hubbard U or long-range dispersion forces. VASP gives the energies, forces and stresses, and our own optimiser moves the atoms and the cell, with the stress corrected for the finite cutoff.", "caveats": ["Spin–orbit coupling, which is left out, may narrow this gap. In our tests on 207 iodides, pooled over methods from PBE and r²SCAN to hybrids and G₀W₀, it took 0.2 eV off the gap in the median, and up to 0.5."]}, "caution": "Some of these results are doubtful; see the notes after them.", "values": {"volume_Å3_per_atom": 38.6, "density_g_per_cm3": 4.43, "formation_energy_eV_per_atom": -0.433, "band_gap_eV": 1.62, "least_direct_gap_eV": 1.64, "magnetic_order": "antiferromagnetic", "net_spin_moment_μB_per_formula_unit": 0.0, "largest_atomic_spin_moment_μB": 4.42}, "structure": {"cell": {"a": 4.156, "c": 7.743}, "sites": [["Mn", "1a", 0, 0, 0], ["I", "2d", "1/3", "2/3", 0.2125]], "relaxed_in": "PBE", "starting_structure": "a calculated one from the Materials Project", "before_relaxation": {"space_group": "P-3m1", "cell": {"a": 4.169, "c": 7.146}, "sites": [["Mn", "1a", 0, 0, 0], ["I", "2d", "1/3", "2/3", 0.2309]]}}, "measured": ["Measured at an unlisted temperature: a = 4.160 Å and c = 6.820 Å (Wyckoff, Crystal Structures, volume 1, 1963; COD 9009110). The relaxed volume is 13.3% larger. Only the cell is compared, since that entry's coordinates are uncertain."], "notes_on_the_results": {"notes": ["Relaxed MnI₂: space group P-3m1, 3 atoms in the primitive cell, 38.60 Å³ per atom, 4.43 g/cm³", "Neighbours: Mn has 6 I at 2.91 Å [MnI₆ octahedron]. I has 3 Mn at 2.91 Å.", "The strongest bonds, judged by their lengths, form layers, and the shortest contact between those is I–I at 5.06 Å.", "Formation energy: −0.433 eV per atom, from α-Mn (space group I-43m, taken as ferrimagnetic, unlike the real metal) and solid I₂ (space group Cmce).", "Magnetism: antiferromagnetic, with no net moment. Spins are opposed in 2/3 of the Mn–Mn pairs at 4.16 Å. The spins form (110) layers 2.1 Å apart, two up and two down. The moments within atomic spheres, whose radii are about 0.4 of each atom's shortest bond and so grow with it, are Mn ±4.42 μB.", "This is the lowest state found from ten collinear starts. On the structure relaxed from parallel spins, rougher runs with fewer k-points give the states these energies in meV per Mn, by the share of Mn–Mn pairs that are opposed: this order (2/3 at 4.16 Å, 1/3 at 7.21 Å and none at 7.76 Å), −16.6; 2/3 at 4.16 Å, 1/3 at 7.21 Å and all at 7.76 Å, −16.1; 2/3 at 4.16 Å, 2/3 at 7.21 Å and none at 7.76 Å, −14.4; 2/3 at 4.16 Å, 2/3 at 7.21 Å and all at 7.76 Å, −13.9; parallel, 0. With each relaxed and with the full k-points, this state lies 17.4 meV per Mn below parallel spins. The list leaves out further states, from −0.6 up.", "By our own fit to the orders' energies, the Mn–Mn pairs at 4.16 Å favour opposed spins, yet this order has 1/3 of them parallel. So a non-collinear order, which this search leaves out, is likely to be lower.", "This order strains the crystal by up to 0.2% and shifts atoms by up to 0.01 Å, which is averaged out in the structure above.", "Band gap (PBE): 1.62 eV, indirect. The least direct gap is 1.64 eV. That is in the zone of the magnetic cell, which is 4 times as large as the crystal's primitive cell and folds its bands. Spin–orbit coupling, which is left out, may narrow this gap. In our tests on 207 iodides, pooled over methods from PBE and r²SCAN to hybrids and G₀W₀, it took 0.2 eV off the gap in the median, and up to 0.5."]}, "run_times": {"this_calculation": ["VASP, PBE single point, 15 runs (spin-polarised, light settings): from 11 s (3 atoms, 75 k-points) to 87 s (12 atoms, 48 k-points) on 16 vCPUs, summing to 8.4 min.", "The learned potential PET-OMat, finite-difference Hessian to precondition DFT's relaxation, 8 runs: from 8 s (3 atoms) to 9 s (6 atoms) on 4 vCPUs (Intel Xeon), summing to 68 s.", "VASP, PBE relaxation, 8 runs (spin-polarised): from 37 s (3 atoms, 75 k-points, 3 steps) to 7.4 min (12 atoms, 48 k-points, 3 steps) on 16 vCPUs, summing to 24 min.", "VASP, PBE single point with band energies (12 atoms, 48 k-points, bands at 156 k-points, spin-polarised): 16 min on 16 vCPUs (AMD EPYC).", "Together these used 13 vCPU-hours."]}}